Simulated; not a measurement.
{"formula": "RbMnScS3", "space_group": "Cmcm", "property": "magnetocrystalline anisotropy and orbital moments", "method": {"name": "r²SCAN with spin–orbit coupling, in the projected form, by second variation", "program": "dft", "known_error": "On insulators with first-row d³ or high-spin d⁵ ions in our tests, it missed the measured anisotropy by up to 0.35 meV per magnetic atom. On eight of those in the DFT code, second variation missed by up to 0.13 meV, which was half of that crystal's measured value, and gave the wrong sign for one with a tiny anisotropy. r²SCAN has no unique form for spins that can tilt. On 60 random magnets with small cells, in the DFT code but with older PAW data and coarser k-meshes, the spin–orbit part in its multicollinear form, which we trust less, differed from the projected form's by a median of 21%, and had the other sign for 6. In the projected form, second variation came within 10% of self-consistent runs for 56 of the 58 of those that had both."}, "notes": ["In the calculated order, spins are opposed in all of the Mn–Mn pairs at 3.86 Å and in none at 5.22 Å. The real crystal's pattern can be another.", "The anisotropy is for 0 K, and includes the dipolar energy. We haven't tested the orbital moments against measurements.", "An element's sites are numbered as they come in the structure.", "The remaining notes are on the crystal's structure and ground state.", "r²SCAN can choose the wrong magnetic order, or give one to a crystal that really has none."], "caution": "Some of these results are doubtful; see the notes after them.", "values": {"anisotropy_constant_MJ_per_m3": 0.064, "anisotropy_energy_meV_per_magnetic_atom": 0.058, "easy_axis": "[0.10 1 0]", "hard_axis": "[1 −0.01 0]", "direction_is_clear_of_the_known_error": false, "orbital_moments_μB": {"spins along [0.10 1 0]": {"Mn": 0.007}, "spins along c": {"Mn": 0.005}}}, "structure": {"cell": {"a": 3.856, "b": 14.791, "c": 10.185}, "sites": [["Rb", "4c", 0, 0.2603, 0.25], ["Mn", "4c", 0, 0.5387, 0.25], ["Sc", "4a", 0, 0, 0], ["S", "4c", 0, 0.9456, 0.25], ["S", "8f", 0, 0.385, 0.5503]], "relaxed_in": "r²SCAN", "starting_structure": "a calculated one from the Alexandria database"}, "ground_state": {"method": "r²SCAN", "program": "dft", "energy_above_hull_meV_per_atom": 17, "magnetic_order": "antiferromagnetic"}, "notes_on_the_results": {"notes": ["Spin–orbit coupling is added to the collinear state by second variation. In r²SCAN the spin moments within atomic spheres are Mn ±3.91, S2 ±0.04 μB. Without spin–orbit coupling, and on a rough k-mesh, the gap is about 1.8 eV.", "The easiest direction comes out as [0.10 1 0]. Spins along c cost 0.058 meV per magnetic atom more, and along [1 −0.01 0], the hardest, 0.066. The barrier between the first two is K = 0.064 MJ/m³. In our tests on insulators semilocal functionals have missed by as much as this K, so which direction is easiest is in some doubt. The order has less symmetry than the crystal, and this is for the domain whose spins are reversed by the shortest step along [1 −1 0] and kept by that along [110].", "In meV per magnetic atom, the energy along c less that along [0.10 1 0] is made of +0.070 from spin–orbit coupling in second variation and −0.012 from the dipolar fields between the atoms (without a sample's shape). Half the change in each element's spin–orbit energy is Rb +0.000, Mn +0.039, Sc −0.005, S +0.035. That splits what two elements cause together equally between them, and would add up to the first part if second order were exact.", "Orbital moments are means over a site's atoms, projected on orthogonalised (Löwdin) atomic orbitals, in second variation, and positive where parallel to the atom's spin.", "The dipolar part is summed over the spin density of the run without spin–orbit coupling. It leaves out each atom's field on itself, taking an atom to be all the points that lie nearest to it. With touching spheres as the atoms, it would be −0.007 meV per magnetic atom, in place of −0.012.", "In its projected form, r²SCAN sees the spin density only along the direction that is being tested, so a tilt of the spins away from that direction has no exchange field.", "The finest k-mesh has 160 points, with a smearing of 0.05 eV. The directions are compared by their free energies at that smearing. The PAW data and the cutoff, of 528 eV, are the defaults of the DFT code.", "The remaining notes are on the crystal's structure and ground state.", "Without a U, the gap in r²SCAN of a compound with moments on an open d shell can be several times too narrow."]}, "run_times": {"this_property": ["r²SCAN single point (24 atoms, 20 k-points, spin-polarised): 20 s on 8 vCPUs (Intel Xeon).", "NumPy and SciPy, dipolar sum over the spin density: 18 s on 8 vCPUs (Intel Xeon).", "r²SCAN single point with force-theorem magnetic anisotropy, continued from the converged state, 2 runs (24 atoms, 20 k-points, spin-polarised): 75 s and 3.6 min (160-point k-mesh for the non-self-consistent bands) on 8 vCPUs (Intel Xeon).", "Together these used 44 vCPU-minutes."]}}